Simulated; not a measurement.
{"formula": "TlScCr2O8", "space_group": "P-3m1", "property": "electric field gradients and quadrupole couplings", "method": {"name": "r²SCAN", "program": "dft", "known_error": "In our tests on 74 crystals, 83 quadrupole couplings of various elements lay typically 10% from the measured ones, and within 25% four times in five, though small ones can be far off."}, "notes": ["The gradients are for atoms at rest. Vzz is the tensor's principal value of largest size. A coupling is the size of eQVzz/h, for the isotope's tabulated quadrupole moment Q (Stone, IAEA, INDC(NDS)-0833, 2021). A site's number counts its element's sites in the structure's order.", "Spin–orbit coupling is left out, which can move the gradients at and beside Tl. In our tests it moved some heavy elements' by next to nothing, and Bi's in Bi₂Se₃ by over half.", "We haven't compared a gradient at Tl with measurement, so the known error doesn't cover it.", "The remaining notes are on the crystal's structure and ground state.", "In a chromate or an alkali metal's vanadate, the gap in r²SCAN can be too wide, as four were by 15 to 23% in our tests."], "values": {"sites": {"Tl": {"Vzz_1e21_V_per_m2": -9.62, "asymmetry": 0.0}, "Sc": {"Vzz_1e21_V_per_m2": -1.09, "asymmetry": 0.0, "Vzz_axis": "along c", "isotope": "45Sc", "quadrupole_coupling_size_MHz": 5.79, "highest_NQR_line_MHz": 1.24}, "Cr": {"Vzz_1e21_V_per_m2": -0.44, "asymmetry": 0.0, "isotope": "53Cr", "quadrupole_coupling_size_MHz": 1.59, "highest_NQR_line_MHz": 0.793}, "O1": {"Vzz_1e21_V_per_m2": 2.04, "asymmetry": 0.0, "isotope": "17O", "quadrupole_coupling_size_MHz": 1.26, "highest_NQR_line_MHz": 0.379}, "O2": {"Vzz_1e21_V_per_m2": 3.86, "asymmetry": 0.42, "isotope": "17O", "quadrupole_coupling_size_MHz": 2.39, "highest_NQR_line_MHz": 0.695}}}, "structure": {"cell": {"a": 5.571, "c": 7.455}, "sites": [["Tl", "1a", 0, 0, 0], ["Sc", "1b", 0, 0, 0.5], ["Cr", "2d", "1/3", "2/3", 0.2587], ["O", "2d", "1/3", "2/3", 0.0445], ["O", "6i", 0.1712, 0.8288, 0.33]], "relaxed_in": "r²SCAN", "starting_structure": "a calculated one, made by putting other elements into a structure from the Materials Project or the Crystallography Open Database and relaxing it with the learned potential PET-OMat"}, "ground_state": {"method": "r²SCAN", "program": "dft", "energy_above_hull_meV_per_atom": 0, "magnetic_order": "none"}, "run_times": {"this_property": ["r²SCAN single point with electric field gradients (12 atoms, 240 k-points): 13 s on 4 vCPUs (Intel Xeon)."]}}